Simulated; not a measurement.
{"formula": "MnNiRhGe", "space_group": "I-4m2", "property": "electric field gradients and quadrupole couplings", "method": {"name": "r²SCAN", "program": "our DFT code", "known_error": "In our tests on 74 crystals, none a known magnet or with a U, 83 quadrupole couplings lay typically 10% from the measured ones, but small ones can be far off, and in four salts with nearly degenerate d orbitals Fe's Mössbauer splittings were mostly 1.6 to 3 times too large."}, "notes": ["The gradients are for atoms at rest. Vzz is the tensor's principal value of largest size. A coupling is the size of eQVzz/h, for the isotope's tabulated quadrupole moment Q (Stone, IAEA, INDC(NDS)-0833, 2021).", "The gradient at Ni is less sure than the known error says. In our repeats of gradients over 0.3 × 10²¹ V/m² that passed our other checks, our DFT code's and VASP's sizes differed by over a quarter at 17 of 48 sites of Ni and 12 of 44 of Ir, against 4% of all others.", "The gradients are those of the magnetic state, whose order, uneven filling of the orbitals or slight distortion can give a site a gradient or an asymmetry that the structure's symmetry forbids. Where it makes a site's atoms differ, the largest is given. An NQR line leaves out the hyperfine field of that order, which would split it.", "The remaining notes are on the crystal's structure and ground state.", "r²SCAN can give a metal moments that are too large, or that the real one lacks, and can choose the wrong order."], "caution": "Some of these results are doubtful; see the notes after them.", "values": {"sites": {"Mn": {"Vzz_1e21_V_per_m2": -1.92, "asymmetry": 0.0, "Vzz_axis": "along c", "isotope": "55Mn", "quadrupole_coupling_size_MHz": 15.3, "highest_NQR_line_MHz": 4.59}, "Ni": {"Vzz_1e21_V_per_m2": -0.83, "asymmetry": 0.0, "isotope": "61Ni", "quadrupole_coupling_size_MHz": 3.25, "highest_NQR_line_MHz": 1.63}, "Rh": {"Vzz_1e21_V_per_m2": 0.86, "asymmetry": 0.0}, "Ge": {"Vzz_1e21_V_per_m2": -0.28, "asymmetry": 0.0, "isotope": "73Ge", "quadrupole_coupling_size_MHz": 1.35, "highest_NQR_line_MHz": 0.224}}}, "structure": {"cell": {"a": 3.888, "c": 6.846}, "sites": [["Mn", "2a", 0, 0, 0], ["Ni", "2c", 0, 0.5, 0.25], ["Rh", "2d", 0, 0.5, 0.75], ["Ge", "2b", 0, 0, 0.5]], "relaxed_in": "r²SCAN", "starting_structure": "a calculated one from the Alexandria database"}, "ground_state": {"method": "r²SCAN", "program": "our DFT code", "energy_above_hull_meV_per_atom": 38, "magnetic_order": "ferromagnetic"}, "notes_on_the_results": {"notes": ["By Löwdin's projections, Mn's d orbitals hold 5.63 electrons, and dxy + dx²−y² − (dxz + dyz)/2 − dz² is −0.02, with z along the axis of Vzz. These counts move charge from anions to cations, so they compare only between sites with like neighbours, and to about 0.03 electron. A positive imbalance makes Vzz more positive, but uneven p orbitals, which aren't counted, often outweigh it.", "At Ni, Rh and Ge, a coarser mesh of k-points may change the gradient by up to a quarter, or by 0.04 × 10²¹ V/m² where it is small."]}, "run_times": {"this_property": ["Our DFT code, r²SCAN single point with electric field gradients, 2 runs (4 atoms, spin-polarised): 67 s (7,776 k-points) and 2.0 min (21,296 k-points) on 16 vCPUs (AMD EPYC).", "Our DFT code, r²SCAN single point (4 atoms, 4,608 k-points, spin-polarised): 2.4 min on 4 vCPUs (AMD EPYC).", "Together these used 59 vCPU-minutes."]}}